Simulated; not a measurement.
{"formula": "V12Au3Ge", "space_group": "Pmmm", "property": "Mössbauer parameters", "of": {"nucleus": "197Au"}, "method": {"name": "r²SCAN", "program": "dft", "known_error": "Those of linear gold(I) were 11 to 38% too small, and those of square-planar gold(III) up to 1.9 mm/s off, most of all where the measured one is near zero. These runs use the DFT code's usual PAW data, as the ground state did."}, "notes": ["The hyperfine field rests on the calculated magnetic order, leaves out its orbital and dipolar parts, which can be as large, and isn't given as a value. It has hardly been tested at this nucleus, and may be several times off.", "Spin–orbit coupling is left out, which can move the gradients at and beside Au. In our tests it moved some heavy elements' by next to nothing, and Bi's in Bi₂Se₃ by over half.", "The gradients are those of the magnetic state, whose order, uneven filling of the orbitals or slight distortion can give a site a gradient or an asymmetry that the structure's symmetry forbids.", "Where the asymmetry is near 1, the signs and Vzz's axis say little.", "The line was fitted to shifts from −1.47 to +2.45 mm/s, so one outside that range may be further off.", "The remaining notes are on the crystal's structure and ground state.", "r²SCAN can give a metal moments that are too large, or that the real one lacks, and can choose the wrong order."], "caution": "The crystal's structure or ground state is in some doubt; see the notes after the results.", "structure": {"cell": {"a": 4.862, "b": 4.852, "c": 9.715}, "sites": [["V", "2i", 0.2497, 0, 0], ["V", "2j", 0.2554, 0, 0.5], ["V", "2r", 0, 0.5, 0.1233], ["V", "2r", 0, 0.5, 0.3746], ["V", "4v", 0.5, 0.2517, 0.2554], ["Au", "1f", 0.5, 0.5, 0], ["Au", "2q", 0, 0, 0.25], ["Ge", "1h", 0.5, 0.5, 0.5]], "relaxed_in": "r²SCAN", "starting_structure": "a calculated one from the Alexandria database"}, "values": {"sites": {"Au1": {"isomer_shift_mm_per_s": null, "quadrupole_splitting_mm_per_s": 0.4, "Vzz_1e21_V_per_m2": 3.41, "asymmetry": 0.85, "Vzz_axis": "along c", "contact_hyperfine_field_T": null}, "Au2": {"isomer_shift_mm_per_s": null, "quadrupole_splitting_mm_per_s": 0.27, "Vzz_1e21_V_per_m2": 2.5, "asymmetry": 0.27, "Vzz_axis": "at 37° to its shortest bond (to V)", "contact_hyperfine_field_T": null}}}, "ground_state": {"method": "r²SCAN", "program": "dft", "energy_above_hull_meV_per_atom": 5, "magnetic_order": "antiferromagnetic", "kind_of_order_is_decided_in_this_method": false}, "notes_on_the_results": {"notes": ["The parameters are for atoms at rest. Velocities are for the γ ray of 77.3 keV. The splitting has the sign of eQVzz, for the ground level's tabulated quadrupole moment Q of +547 mb (Stone, IAEA, INDC(NDS)-0833, 2021). A site's number counts its element's sites in the structure's order.", "At Au1 the isomer shift comes out as +6.12 mm/s.", "At Au1 the calculation gives a contact hyperfine field of zero.", "At Au2 the isomer shift comes out as +6.09 mm/s.", "At Au2 the calculation gives a contact hyperfine field of size 5.9 T.", "By Löwdin's projections in the DFT code, Au1's d orbitals hold 9.44 electrons, and dxy + dx²−y² − (dxz + dyz)/2 − dz² is −0.01, with z along the axis of Vzz; Au2's d orbitals hold 9.43 electrons, and dxy + dx²−y² − (dxz + dyz)/2 − dz² is 0.00, with z along the axis of Vzz. These counts move charge from anions to cations, so they compare only between sites with like neighbours, and to about 0.03 electron. A positive imbalance makes Vzz more positive, but uneven p orbitals, which aren't counted, often outweigh it.", "The isomer shift is against a source in Pt, from the density at the nucleus by a straight line that is fitted to the measured shifts of 12 sites. It misses those by nearly a fifth of their range, so the shift isn't given as a value.", "The remaining notes are on the crystal's structure and ground state.", "The magnetic order is undecided, since the lowest states are too close to rank with confidence.", "In its magnetic order, a distortion strains the crystal by up to 0.2% and shifts atoms by up to 0.05 Å, which is averaged out in the structure that is given."]}, "run_times": {"this_property": ["r²SCAN single point with electric field gradients (16 atoms, 800 k-points, spin-polarised): 16 min on 16 vCPUs (Intel Xeon).", "r²SCAN single point with electric field gradients on a coarser k-mesh as a check (16 atoms, 384 k-points, spin-polarised): 14 min on 16 vCPUs (Intel Xeon).", "r²SCAN single point (16 atoms, 384 k-points, spin-polarised): 17 min on 16 vCPUs (Intel Xeon).", "Together these used 13 vCPU-hours."]}}